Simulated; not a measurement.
{"formula": "Fe3Al2Si4", "space_group": "Cmcm", "property": "relaxed structure and ground state", "method": {"name": "r²SCAN", "program": "VASP 6.6.1", "in_general": "The crystal is relaxed with density functional theory in VASP, a plane-wave PAW code, using r²SCAN, a meta-GGA functional, with spin. DFT starts from a learned potential's guess (PET-MAD or PET-OMat) where that lies near the starting structure, and from the starting structure too where the guess goes far. A few collinear magnetic orders are tried wherever a moment survives, and the relaxation keeps the starting symmetry unless such an order lowers it. All this is at 0 K, for perfectly ordered crystals, without zero-point energy, spin–orbit coupling, a Hubbard U or long-range dispersion forces. VASP gives the energies, forces and stresses, and our own optimiser moves the atoms and the cell, with the stress corrected for the finite cutoff.", "caveats": ["r²SCAN puts the magnetic metals Cr, Fe and Co too low in energy beside many of their compounds, so one that has been made can seem unstable, most of all where that element is among its competing phases. In our tests, the formation energies of CoSb, Co₂P, Zr₂Co, HfCo₂, FeGe, FeSi and Cr₃Si lay about 0.1 to 0.2 eV per atom above measured ones, but those of Pt's alloys with Cr or Fe (CrPt₃, FePt, FePt₃ and Fe₃Pt) lay about as far below."]}, "notes": ["r²SCAN puts the magnetic metals Cr, Fe and Co too low in energy beside many of their compounds, so one that has been made can seem unstable, most of all where that element is among its competing phases. In our tests, the formation energies of CoSb, Co₂P, Zr₂Co, HfCo₂, FeGe, FeSi and Cr₃Si lay about 0.1 to 0.2 eV per atom above measured ones, but those of Pt's alloys with Cr or Fe (CrPt₃, FePt, FePt₃ and Fe₃Pt) lay about as far below."], "structure": {"cell": {"a": 3.623, "b": 12.115, "c": 9.97}, "sites": [["Fe", "4c", 0, 0.147, 0.25], ["Fe", "8f", 0, 0.35, 0.1259], ["Al", "8f", 0, 0.4425, 0.6097], ["Si", "4c", 0, 0.7587, 0.25], ["Si", "4c", 0, 0.954, 0.25], ["Si", "8f", 0, 0.1808, 0.0134]], "relaxed_in": "r²SCAN", "starting_structure": "a measured one from the Crystallography Open Database", "before_relaxation": {"space_group": "Cmcm", "cell": {"a": 3.669, "b": 12.385, "c": 10.147}, "sites": [["Fe", "4c", 0, 0.1472, 0.25], ["Fe", "8f", 0, 0.351, 0.1254], ["Al", "8f", 0, 0.4425, 0.6086], ["Si", "4c", 0, 0.7604, 0.25], ["Si", "4c", 0, 0.9552, 0.25], ["Si", "8f", 0, 0.1809, 0.015]]}}, "values": {"volume_Å3_per_atom": 12.16, "density_g_per_cm3": 5.07, "formation_energy_eV_per_atom": -0.25, "cohesive_energy_eV_per_atom": 4.68, "band_gap_eV": 0.0, "magnetic_order": "none"}, "measured": ["Measured at 293 K: a = 3.669 Å, b = 12.385 Å and c = 10.147 Å (Yanson et al., Acta Crystallographica C, 1996; COD 2005762). The relaxed volume is 5.1% smaller. In the measured cell, the relaxed fractional coordinates put every atom within 0.03 Å of its measured place."], "notes_on_the_results": {"notes": ["Relaxed Fe₃Al₂Si₄: space group Cmcm, 18 atoms in the primitive cell, 12.16 Å³ per atom, 5.07 g/cm³", "Neighbours: Fe1 has 5 Si (2 at 2.26, 1 at 2.34 and 2 at 2.39 Å), 4 Al at 2.53 Å and 2 Fe at 2.75 Å. Fe2 has 7 Si at 2.31 to 2.53 Å, 2 Fe at 2.48 and 2.75 Å and 2 Al at 2.52 and 2.60 Å. Al has 4 Fe (1 at 2.52, 2 at 2.53 and 1 at 2.60 Å), 5 Si (2 at 2.54, 2 at 2.61 and 1 at 2.81 Å) and 2 Al at 2.59 and 2.80 Å. Si1 has 6 Fe (2 at 2.26 and 4 at 2.46 Å), 3 Si (1 at 2.37 and 2 at 2.73 Å) and 2 Al at 2.81 Å. Si2 has 5 Fe (1 at 2.34 and 4 at 2.53 Å), 1 Si at 2.37 Å and 4 Al at 2.61 Å. Si3 has 4 Fe (2 at 2.31, 1 at 2.34 and 1 at 2.39 Å), 3 Si (2 at 2.48 and 1 at 2.73 Å) and 2 Al at 2.54 Å.", "Formation energy: −0.250 eV per atom, from ferromagnetic bcc Fe (space group Im-3m), fcc Al (space group Fm-3m) and Si (space group Fd-3m).", "Cohesive energy: 4.68 eV per atom, from free atoms. The elements' own are Fe 4.66, Al 3.60, Si 4.67. These all leave out spin–orbit coupling, which usually lowers a free atom's energy more than a bound one's, and so would probably lower the crystal's cohesive energy by up to about 0.03 eV per atom.", "Magnetism: no moments. No lower state came from starting with parallel or opposed spins.", "Band gap (r²SCAN): none, so it is a metal. Its electrons could fill whole bands, but these overlap the next by at least 1.61 eV. The density of states at the Fermi level, averaged over about 0.1 eV, is 0.17 per eV per atom."]}, "run_times": {"this_calculation": ["VASP, r²SCAN single point, 12 runs (18 atoms, light settings): from 7.1 min (24 k-points, spin-polarised) to 39 min (96 k-points, spin-polarised) on 4 vCPUs (AMD EPYC), summing to 4.6 h.", "VASP, r²SCAN single point, 8 runs: from 7.1 min (18 atoms, 108 k-points, spin-polarised, light settings) to 51 min (18 atoms, 96 k-points, spin-polarised, light settings) on 16 vCPUs, summing to 3.6 h.", "The learned potential PET-OMat, finite-difference Hessian to precondition DFT's relaxation, 5 runs (18 atoms): 10 to 13 s each on 4 vCPUs, summing to 60 s.", "VASP, r²SCAN relaxation, 5 runs (18 atoms, 96 k-points): from 22 min (11 steps) to 3.3 h (spin-polarised, 11 steps) on 16 vCPUs (AMD EPYC), summing to 8.1 h.", "VASP, r²SCAN single point with band energies (18 atoms, 192 k-points, bands at 131 k-points): 17 min on 16 vCPUs (AMD EPYC).", "Together these used 210 vCPU-hours."]}}